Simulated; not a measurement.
{"formula": "Mg4TiPt5", "space_group": "P4/mmm", "property": "relaxed structure and formation energy", "method": {"name": "r²SCAN", "program": "our DFT code", "known_error": "On alloys and other crystals with few anions or none in our tests, it missed measured formation enthalpies by 0.05 eV per atom and volumes by 1.5% on average. Its competing phases and elements may have used any of our builds. Put on one zero, their energies agreed within 0.13 meV per atom in nine of ten, but about one magnetic run in fifty ended in another state."}, "notes": ["A learned potential took the relaxation's first steps, and DFT finished it. No distortion of lower symmetry was looked for, except any that an order of spins or orbitals brings, so the crystal may be unstable against one.", "The values with spin–orbit coupling rest on a further run, with no atom moved and the spins started along c. All the others leave it out. In our tests on six compounds, our DFT code and VASP differed by 0.01 eV per atom on average in the coupling's effect on the formation energy.", "The hull is built from a list of measured and predicted phases of these elements, in the same method. Most of those were relaxed by a learned potential and then loosely by DFT, which in a few left the potential's cell as it was.", "In our tests the cohesive energies of 22 transition metals missed by 0.4 eV per atom on average, and a compound carries its elements' errors in proportion.", "The states at the Fermi level are averaged over about 0.1 eV.", "A label such as Mg1 counts that element's sites, in the structure's order.", "The formation energy is relative to hcp Mg, ω-Ti (lower in r²SCAN than its usual form) and fcc Pt.", "Our list of phases has no other structure of this formula, so none was compared.", "r²SCAN can give a metal moments that are too large, or that the real one lacks, and can choose the wrong order."], "caution": "Some of these results are doubtful; see the notes after them.", "structure": {"cell": {"a": 2.947, "c": 17.837}, "sites": [["Mg", "2g", 0, 0, 0.2035], ["Mg", "2g", 0, 0, 0.401], ["Ti", "1a", 0, 0, 0], ["Pt", "1d", 0.5, 0.5, 0.5], ["Pt", "2h", 0.5, 0.5, 0.0984], ["Pt", "2h", 0.5, 0.5, 0.3016]], "relaxed_in": "r²SCAN", "before_relaxation": {"source": "a calculated one from the Alexandria database", "space_group": "P4/mmm", "cell": {"a": 2.958, "c": 18.127}, "sites": [["Mg", "2g", 0, 0, 0.2022], ["Mg", "2g", 0, 0, 0.4007], ["Ti", "1a", 0, 0, 0], ["Pt", "1d", 0.5, 0.5, 0.5], ["Pt", "2h", 0.5, 0.5, 0.0977], ["Pt", "2h", 0.5, 0.5, 0.3007]]}}, "values": {"formation_energy_eV_per_atom": -0.927, "energy_above_hull_meV_per_atom": 9, "cohesive_energy_eV_per_atom": 4.92, "band_gap_eV": 0.0, "states_at_fermi_level_per_eV_per_atom": 0.4, "unenhanced_sommerfeld_coefficient_mJ_per_K2_per_mol_of_atoms": 0.93, "density_g_per_cm3": 12.01, "volume_Å3_per_atom": 15.49, "magnetic_order": "ferromagnetic", "kind_of_order_is_decided_in_this_method": false, "net_moment_μB_per_formula_unit": 0.69, "formation_energy_with_spin_orbit_eV_per_atom": -0.895, "band_gap_with_spin_orbit_eV": 0.0, "states_at_fermi_level_with_spin_orbit_per_eV_per_atom": 0.41, "dimensions_of_bonding": 3, "is_polar": false, "nearest_neighbours_Å": {"Mg–Pt": 2.72, "Ti–Pt": 2.72}, "neighbours": {"Mg1": "8 Pt (4 at 2.72 and 4 at 2.80 Å) and 4 Mg at 2.95 Å [cuboctahedron]", "Mg2": "8 Pt (4 at 2.73 and 4 at 2.74 Å) and 4 Mg at 2.95 Å [cuboctahedron]", "Ti": "8 Pt at 2.72 Å and 4 Ti at 2.95 Å [cuboctahedron]", "Pt1": "8 Mg at 2.73 Å and 4 Pt at 2.95 Å [cuboctahedron]", "Pt2": "4 Ti at 2.72 Å, 4 Mg at 2.80 Å and 4 Pt at 2.95 Å [cuboctahedron]", "Pt3": "8 Mg (4 at 2.72 and 4 at 2.74 Å) and 4 Pt at 2.95 Å [cuboctahedron]"}, "shortest_distances_of_other_pairs_Å": {"Mg–Ti": 3.63}, "lowest_mixture_of_other_formulas": [{"formula": "MgPt", "space_group": "P4/mmm", "share_of_atoms": 0.6, "formation_energy_eV_per_atom": -0.912, "structure_is_by_analogy": true}, {"formula": "MgTiPt2", "space_group": "P4/mmm", "share_of_atoms": 0.4, "formation_energy_eV_per_atom": -0.97, "structure_is_from": "Alexandria"}], "energy_above_that_mixture_meV_per_atom": 9}, "notes_on_the_results": {"notes": ["The relaxed crystal is itself among the listed phases, one from Alexandria.", "The magnetic order is undecided, since the lowest states are too close to rank with confidence."]}, "run_times": {"relaxation_and_ground_state": ["The learned potential PET-MAD, first guess at the structure, which DFT may not use (10 atoms): 14 s on 4 vCPUs (AMD EPYC).", "Our DFT code, r²SCAN single point, 13 runs (10 atoms): from 8 s (196 k-points, light settings) to 35 s (576 k-points, spin-polarised) on 4 vCPUs (AMD EPYC), summing to 3.8 min.", "Our DFT code, r²SCAN single point, 7 runs (spin-polarised): from 14 s (20 atoms, 144 k-points, light settings) to 70 s (40 atoms, 72 k-points, light settings) on 16 vCPUs (AMD EPYC), summing to 4.2 min.", "Our DFT code, r²SCAN relaxation, 4 runs (10 atoms): from 10 s (288 k-points, 7 steps) to 19 s (576 k-points, spin-polarised, 5 steps) on 16 vCPUs (AMD EPYC), summing to 58 s.", "Our DFT code, r²SCAN single point (20 atoms, 98 k-points, spin-polarised, light settings): 59 s on 4 vCPUs (AMD EPYC).", "Our DFT code, r²SCAN single point (20 atoms, 121 k-points, spin-polarised, light settings): 21 s on 16 vCPUs (AMD EPYC).", "Our DFT code, r²SCAN single point with band energies (10 atoms, 576 k-points, bands at 169 k-points, spin-polarised): 25 s on 16 vCPUs (AMD EPYC).", "Our DFT code, r²SCAN single point with density of states (10 atoms, 162 k-points, 1,296-point k-mesh for the density of states, spin-polarised): 16 s on 16 vCPUs (AMD EPYC).", "Our DFT code, r²SCAN+SOC single point with density of states (10 atoms, 162 k-points, 1,296-point k-mesh for the density of states): 32 s on 16 vCPUs (AMD EPYC).", "Together these used 2.1 vCPU-hours."]}}